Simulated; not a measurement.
{"defect": "a vacancy of Si", "place": "2.7 Å into the Si from interface 1, Si(110) under nitrided SiO₂", "stack": "nitrided SiO₂ on Si(110)", "series": ["the vacancy at site 103 in a stack of nitrided SiO₂ on Si(110), and in stacks of the same bonding, by the channel's share of Ge"], "model": "The clean cell has 235 atoms and is 10.9 × 11.5 Å in the plane. It repeats 19 Å of Si and 13 Å of amorphous SiO₂, with no vacuum. In the plane the Si has r²SCAN's lattice constant (a = 5.444 Å). The film is one small, fully bonded network of about 2.3 g/cm³, which stands in for the glass. It has five N atoms near interface 1 and three near interface 2, but its band edges and permittivity are taken as the pure oxide's. The channel's atoms with one, two and three bonds to O or N number 11, 0 and 0 at interface 1, and 10, 0 and 1 at interface 2. The cell is one of 48 networks that were annealed by switching bonds under a model of springs, with four H atoms on chosen sorts of site. The learned potential PET-MAD relaxed the lowest, and r²SCAN chose among eight for a low energy, a clean gap, a small field in the channel and a usual density. The cell was aged until 47 anneals and pushes with PET-MAD proposed nothing that r²SCAN put 0.01 eV lower. r²SCAN then relaxed its atoms and its period. A real interface has many local structures, and this is only one.", "method": "Plane-wave PAW DFT in our DFT code, with waves that fade out about a cutoff of 510 eV and end at 561, the one k-point (¼, ¼, ¼) and 0.01 eV of Gaussian smearing. The meta-GGA r²SCAN and the screened hybrid HSE06 each relaxed all the atoms, at a fixed lattice. The learned potential PET-MAD, which knows no charge, relaxed 74 starts near this site and proposed 28 forms. Rough neutral single points, and then the relaxed states' orbitals, suggested which charges could be stable with the Fermi level between about -0.2 and 1.4 eV on HSE06's scale below. No charge past ±4 was tried, nor past ±2 in a cell that differs from the clean one only by an O atom or an added H. r²SCAN relaxed the likeliest forms, and some that were built by rule, with the charge +4, +3, +2, +1, 0, −1, −2, −3 or −4. In each charge that it held, it also relaxed any new form among the lowest two that another learned potential found from those forms and 32 or more distortions. That search had two rounds, whose starts and forms are counted together, repeats included. The second had more and other distortions, and handed up to twice as many forms to r²SCAN. In the end each charge's Gaussian was moved across the layers from the defect's centre, by its fitted dipole over that charge and by 4 Å at most. The dipole was fitted again there, and that correction is the one used unless it gave a lower energy. The forms were then ranked again. HSE06 relaxed the lowest of them and further starts, with the charge +2, +1, 0, −1 or −2. Each charge's lowest state was then solved again, in every functional, with a free spin and a search for lower electronic states. A charge counts only if it stays at the defect. Its periodic images are removed by this study's own solution of Komsa and Pasquarello's model, with a Gaussian charge and a fitted dipole between layers of calculated permittivity, lined up at the far atoms. As a check, HSE06 relaxed each state again in a cell of twice the area, without that search. A layer's band edges are calculated apart, in the same functional on a k-mesh, and lined up by the potential at its inner atoms. They are the bulk material's, and lack a thin layer's confinement, though a monolayer's are those of the lone sheet. A crystal's have r²SCAN's shift from spin–orbit coupling, which nothing else has, and a glass's lie in the tails of its bands. No energy has vibrations or temperature.", "known_errors": "Against 10 measured levels of dangling bonds at Si and SiC under SiO₂, HSE06 was 0.58 eV off on average (28% of the gap). That failed our check, as it did no better between like cases than predicting no change. On Si its +1/0 levels were on average 0.31 eV too low (28%), and its 0/−1 levels 0.13 eV too high (12%). On SiC those of a C adatom over a second-layer C, which may not be the measured centre, were 2.01 eV too high (62%). Against 46 measured levels of main-group defects in bulk crystals, placed in the middle of such stacks' channels, HSE06 gave a value for 43, and was 0.13 eV off on average (7% of the gap). That missed our marks, but beat predicting no change between like cases. Against 24 measured levels of transition metals placed likewise, HSE06 was 0.18 eV off on average (13% of the gap). That passed our check. Against 9 measured levels in insulators, which are less surely assigned, HSE06 gave a value for 7, and was 0.54 eV off on average (8% of the insulator's calculated gap), mostly too low. That missed our marks, but beat predicting no change between like cases. Against 36 measured valence offsets at insulators, HSE06 was 0.73 eV off on average (36% of their size), mostly too low. That missed our marks, but beat predicting no change between like cases. HSE06's isotropic hyperfine couplings were a median of 22% from 9 measured ones. That missed our marks, but beat predicting no change between like cases. A 4×4 k-mesh moved r²SCAN's formation energies of seven defects by up to 0.03 eV (about 1%) in a stack on Si that is 12 Å wide, and a Si vacancy's by 0.18 eV (about 5%) in one of 11 Å. The search for forms had one round unless the method says two, and it can miss a lower one, above all in a glass. After one round, a harder search put some charge over 0.1 eV lower in r²SCAN in 18 of 70 random defects, by 0.55 eV on average (19% of those formation energies) and up to 1.3. After two, a third round did so in 8 of 50 others, by 0.47 eV on average (23% of those formation energies) and up to 1.0. A state with fewer than two unpaired electrons had our DFT code's light search for lower electronic states, and its standard one lowered none of 180 such states. In 139 defects, VASP's r²SCAN levels on the same structures differed by 0.02 eV on average (0.8% of the first layer's HSE06 gap).", "notes": ["In r²SCAN charge +2 lies 0.78 eV lower, by its relaxation alone, once the defect has moved to a site nearby, which isn't counted here.", "In r²SCAN charge +1 lies 0.51 eV lower, by its relaxation alone, once the defect has moved to a site nearby, which isn't counted here.", "In r²SCAN charge −2 lies 0.11 eV lower, by its relaxation alone, once the defect has moved to a site nearby, which isn't counted here.", "In HSE06's charge 0 a neighbouring Si has moved into the vacant site and left its own, which makes another defect. So a level between such a charge and another joins two different defects.", "In HSE06 these atoms have left their sites in the clean stack, by up to 2.1 Å: in charge +2, +1 and 0, O220. The energies and levels of such a charge include that rearrangement.", "In HSE06's charge +2, +1 and 0 the defect's rebonding has left Si150 short of a bond, about 5 Å away and 2.6 Å into the amorphous SiO₂ from interface 1, Si(110) under nitrided SiO₂. A carrier on such an atom counts as staying at the defect, but the place given doesn't follow it there.", "At a level outside the gap of Si, one of the two charges would in time give its carrier to those bands. It stays at the defect here, since this thin cell's gap is wider or its own atoms hold it."], "conventions": "Edges, levels and orbitals count from each functional's own valence edge of Si, where that layer comes nearest to the defect. A formation energy has the Fermi level there, and exchanges atoms with Si. A solid element has its r²SCAN structure, a dense k-mesh, and no spin unless it's Cr, Mn, Fe, Co or Ni. Atoms keep their numbers in the clean stack. The near atoms' places count from the defect's centre, with z across the layers. Each is at its periodic image nearest that, so a bond may cross the cell's edge. An IAO charge is an atom's charge in our DFT code's intrinsic atomic orbitals. A distortion includes any shift of whole layers against each other, which so small a cell can exaggerate.", "the_site_in_the_clean_stack_in_HSE06": {"atoms": [{"atom": "Si103", "bonds_angstrom": ["Si 2.310", "Si 2.330", "Si 2.333", "Si 2.340"], "bond_angles_degrees": [104.0, 107.2, 109.3, 111.6, 112.0, 112.3], "iao_charge": -0.05}], "distances_between_its_neighbours_angstrom": [3.66, 3.74, 3.8, 3.85, 3.87, 3.88]}, "band_edges_eV": {"HSE06": {"Si": {"valence": 0.0, "conduction": 1.13}, "amorphous SiO₂": {"valence": -3.48, "conduction": 3.99}}, "HISS": {"Si": {"valence": 0.0, "conduction": 1.41}, "amorphous SiO₂": {"valence": -3.94, "conduction": 4.6}}, "TASK": {"Si": {"valence": 0.0, "conduction": 1.0}, "amorphous SiO₂": {"valence": -3.27, "conduction": 5.22}}, "r²SCAN": {"Si": {"valence": 0.0, "conduction": 0.76}, "amorphous SiO₂": {"valence": -2.9, "conduction": 3.46}}, "G₀W₀ from HSE06, in the bulk crystal, on HSE06's scale, with no like correction to the defect's levels": {"known_error": "G₀W₀'s edges aren't shown to be better than the hybrids'. It has no vertex terms or vibrations, its gap of Si is 1.41 eV, or 26% over the 1.12 measured at room temperature, and a start from r²SCAN made seven crystals' gaps 6 to 15% narrower.", "Si": {"valence": -0.55, "conduction": 0.86}}}, "lowest held charges as the Fermi level rises through the gap of Si": {"HSE06": ["+1", "0"], "HISS": ["+1", "0"], "TASK": ["0"], "r²SCAN": ["0"]}, "charge_transition_levels": [{"charges": "+2/+1", "eV": {"HSE06": -0.19, "HISS": -0.11, "TASK": -0.47, "r²SCAN": -0.31}, "against Si": {"under the valence edge": ["HSE06", "HISS", "TASK", "r²SCAN"]}, "in_HSE06": {"both_charges_can_be_the_lowest": true, "mass_weighted_distortion_angstrom_root_u": 3.1, "from the edges of Si, eV": {"over_valence": -0.19, "under_conduction": 1.31}, "from the edges of amorphous SiO₂, eV": {"over_valence": 3.29, "under_conduction": 4.18}, "at the fixed atoms of charge +2": {"relaxation_energy_eV": 0.41}, "eV in a cell of twice the area": -0.28}}, {"charges": "+1/0", "eV": {"HSE06": 0.05, "HISS": 0.35, "r²SCAN": -0.15}, "against Si": {"in the gap": ["HSE06", "HISS"], "under the valence edge": ["TASK", "r²SCAN"]}, "in_HSE06": {"both_charges_can_be_the_lowest": true, "mass_weighted_distortion_angstrom_root_u": 4.1, "note": "The two charges differ in their bonds, so the distortion and any relaxation energy include that rebonding, which may have a barrier.", "from the edges of Si, eV": {"over_valence": 0.05, "under_conduction": 1.08}, "from the edges of amorphous SiO₂, eV": {"over_valence": 3.53, "under_conduction": 3.95}, "at the fixed atoms of charge +1": {"relaxation_energy_eV": 0.63}, "eV in a cell of twice the area": 0.12}}, {"charges": "0/−1", "eV": {"HSE06": 1.31, "HISS": 1.7, "TASK": 1.19, "r²SCAN": 0.87}, "against Si": {"over the conduction edge": ["HSE06", "HISS", "TASK", "r²SCAN"]}, "in_HSE06": {"both_charges_can_be_the_lowest": false, "mass_weighted_distortion_angstrom_root_u": 13.3, "note": "The two charges differ in their bonds, so the distortion and any relaxation energy include that rebonding, which may have a barrier.", "from the edges of Si, eV": {"over_valence": 1.31, "under_conduction": -0.18}, "from the edges of amorphous SiO₂, eV": {"over_valence": 4.78, "under_conduction": 2.69}, "at the fixed atoms of charge −1": {"relaxation_energy_eV": 0.74}, "eV in a cell of twice the area": 1.3}}, {"charges": "0/−2", "eV": {"HSE06": 1.23, "HISS": 1.59, "TASK": 1.11, "r²SCAN": 0.9}, "against Si": {"over the conduction edge": ["HSE06", "HISS", "TASK", "r²SCAN"]}, "in_HSE06": {"both_charges_can_be_the_lowest": true, "mass_weighted_distortion_angstrom_root_u": 12.4, "note": "The two charges differ in their bonds, so the distortion and any relaxation energy include that rebonding, which may have a barrier.", "from the edges of Si, eV": {"over_valence": 1.23, "under_conduction": -0.1}, "from the edges of amorphous SiO₂, eV": {"over_valence": 4.71, "under_conduction": 2.77}, "eV in a cell of twice the area": 1.24}}, {"charges": "−1/−2", "eV": {"HSE06": 1.15, "HISS": 1.48, "TASK": 1.03, "r²SCAN": 0.92}, "against Si": {"over the conduction edge": ["HSE06", "HISS", "TASK", "r²SCAN"]}, "in_HSE06": {"both_charges_can_be_the_lowest": false, "mass_weighted_distortion_angstrom_root_u": 3.1, "from the edges of Si, eV": {"over_valence": 1.15, "under_conduction": -0.03}, "from the edges of amorphous SiO₂, eV": {"over_valence": 4.63, "under_conduction": 2.84}, "eV in a cell of twice the area": 1.18}}], "U = E(q+1) + E(q−1) − 2E(q), in eV, by q": {"+1": {"HSE06": 0.24, "HISS": 0.45, "TASK": 0.24, "r²SCAN": 0.16}, "0": {"HSE06": 1.26, "HISS": 1.35, "TASK": 1.42, "r²SCAN": 1.02}, "−1": {"HSE06": -0.15, "HISS": -0.21, "TASK": -0.16, "r²SCAN": 0.05}}, "charge_states": [{"charge": "+2", "formation_energy_eV": {"HSE06": 3.16, "HISS": 3.1, "r²SCAN": 3.57}, "in_HSE06": {"net_spin_moment_mu_B": 0, "atoms": [{"atom": "Si114", "bonds_angstrom": {"O220": 1.679, "Si87": 2.368, "Si116": 2.397, "Si105": 2.437}, "bond_angles_degrees": [97.7, 98.9, 103.8, 114.1, 114.5, 128.0], "iao_charge": 0.51, "iao_charge_in_the_clean_stack": 0.48}, {"atom": "Si87", "bonds_angstrom": {"Si88": 2.338, "Si96": 2.362, "Si114": 2.368, "Si78": 2.384}, "bond_angles_degrees": [90.8, 106.8, 108.5, 108.6, 113.0, 128.3], "iao_charge": -0.06, "iao_charge_in_the_clean_stack": 0.0}, {"atom": "Si105", "bonds_angstrom": {"Si113": 2.296, "Si104": 2.359, "Si95": 2.425, "Si114": 2.437}, "bond_angles_degrees": [97.6, 102.4, 104.7, 106.5, 113.5, 129.8], "iao_charge": -0.07, "iao_charge_in_the_clean_stack": -0.03}, {"atom": "Si97", "bonds_angstrom": {"Si85": 2.265, "Si99": 2.281, "Si119": 2.286}, "bond_angles_degrees": [115.2, 115.5, 124.3], "iao_charge": 0.19, "iao_charge_in_the_clean_stack": -0.05}, {"atom": "Si120", "bonds_angstrom": {"O231": 1.659, "O220": 1.664, "Si98": 2.361, "Si110": 2.383}, "bond_angles_degrees": [99.4, 99.9, 112.1, 114.6, 115.4, 116.2], "iao_charge": 1.0, "iao_charge_in_the_clean_stack": 0.48}, {"atom": "Si150", "bonds_angstrom": {"O176": 1.561, "N127": 1.663, "N123": 1.677}, "bond_angles_degrees": [117.6, 119.7, 122.6], "iao_charge": 1.65, "iao_charge_in_the_clean_stack": 1.64}, {"atom": "O220", "bonds_angstrom": {"Si120": 1.664, "Si114": 1.679}, "bond_angles_degrees": [134.4], "iao_charge": -0.89, "iao_charge_in_the_clean_stack": -0.91}], "distances_across_the_defect_angstrom": {"Si114–Si87": 2.37, "Si114–Si105": 2.44, "Si87–Si105": 3.65, "Si114–Si97": 3.91, "Si105–Si97": 4.25, "Si87–Si97": 4.32}, "new_bonds_angstrom": {"Si87–Si114": 2.37, "Si105–Si114": 2.44, "Si120–O220": 1.66}, "broken_bonds_angstrom": {"Si114–Si120": 3.08, "Si150–O220": 3.91}, "largest_move_of_a_host_atom_angstrom": {"within 5 Å": 2.07, "beyond": 0.48}, "localised_orbitals": [{"eV": 0.23, "spin": "both", "filling": 0.0, "share_on_the_near_atoms": 0.67, "largest_shares": {"Si97": 0.39}}], "included_correction_for_periodic_images_eV": 0.25, "near_atoms_angstrom": {"Si114": [0.99, 0.5, 0.53], "O220": [1.18, -0.83, 1.54], "Si105": [-1.01, 1.85, 0.19], "Si87": [1.53, 0.06, -1.74], "Si97": [-1.64, -2.34, -0.06], "Si120": [2.43, -1.89, 1.85], "Si116": [2.51, 1.98, 1.64], "Si95": [-2.56, 1.89, -1.68], "Si78": [0.07, 0.05, -3.63], "Si113": [-2.41, 1.88, 2.0], "Si119": [-2.74, -1.87, 1.89], "O222": [-1.62, -1.64, 3.08], "Si88": [2.79, -1.9, -1.84], "Si85": [-2.79, -1.89, -1.96], "Si99": [0.0, -3.92, 0.11], "Si96": [2.85, 2.02, -1.83], "Si104": [0.05, 3.96, 0.13], "Si98": [4.03, -1.9, 0.11], "Si110": [1.19, -3.91, 2.11], "O231": [3.41, -1.46, 3.11], "O176": [-0.03, -1.15, 5.06], "Si150": [0.94, 0.05, 5.35], "N127": [0.31, 1.56, 5.62], "N123": [2.61, -0.11, 5.28]}}, "change of HSE06's formation energy in a cell of twice the area, eV": 0.05, "higher_forms_without_the_electronic_search": {"r²SCAN": [{"eV_higher": 0.34, "net_spin_moment_mu_B": 0}, {"eV_higher": 0.93, "net_spin_moment_mu_B": 0, "new_bonds_angstrom": {"Si114–O189": 1.94}}]}}, {"charge": "+1", "formation_energy_eV": {"HSE06": 2.97, "HISS": 2.99, "r²SCAN": 3.26}, "in_HSE06": {"net_spin_moment_mu_B": 1, "atoms": [{"atom": "Si114", "bonds_angstrom": {"O220": 1.681, "Si87": 2.364, "Si116": 2.406, "Si105": 2.424}, "bond_angles_degrees": [95.0, 99.0, 102.7, 112.9, 115.6, 130.9], "iao_charge": 0.5, "iao_charge_in_the_clean_stack": 0.48}, {"atom": "Si87", "bonds_angstrom": {"Si88": 2.339, "Si96": 2.362, "Si114": 2.364, "Si78": 2.385}, "bond_angles_degrees": [92.0, 106.7, 108.4, 108.6, 113.0, 127.5], "iao_charge": -0.05, "iao_charge_in_the_clean_stack": 0.0}, {"atom": "Si105", "bonds_angstrom": {"Si113": 2.298, "Si104": 2.355, "Si114": 2.424, "Si95": 2.425}, "bond_angles_degrees": [99.2, 101.7, 104.6, 106.2, 113.4, 129.6], "iao_charge": -0.06, "iao_charge_in_the_clean_stack": -0.03}, {"atom": "Si97", "bonds_angstrom": {"Si119": 2.288, "Si85": 2.298, "Si99": 2.311}, "bond_angles_degrees": [107.1, 107.3, 114.3], "iao_charge": -0.05, "iao_charge_in_the_clean_stack": -0.05}, {"atom": "Si120", "bonds_angstrom": {"O220": 1.661, "O231": 1.665, "Si98": 2.359, "Si110": 2.385}, "bond_angles_degrees": [99.4, 99.8, 112.7, 113.0, 115.3, 117.3], "iao_charge": 0.99, "iao_charge_in_the_clean_stack": 0.48}, {"atom": "Si150", "bonds_angstrom": {"O176": 1.559, "N127": 1.665, "N123": 1.677}, "bond_angles_degrees": [117.6, 119.5, 122.9], "iao_charge": 1.65, "iao_charge_in_the_clean_stack": 1.64}, {"atom": "O220", "bonds_angstrom": {"Si120": 1.661, "Si114": 1.681}, "bond_angles_degrees": [135.5], "iao_charge": -0.89, "iao_charge_in_the_clean_stack": -0.91}], "distances_across_the_defect_angstrom": {"Si114–Si87": 2.36, "Si114–Si105": 2.42, "Si114–Si97": 3.37, "Si87–Si105": 3.64, "Si105–Si97": 3.81, "Si87–Si97": 3.87}, "new_bonds_angstrom": {"Si87–Si114": 2.36, "Si105–Si114": 2.42, "Si120–O220": 1.66}, "broken_bonds_angstrom": {"Si114–Si120": 3.09, "Si150–O220": 3.85}, "largest_move_of_a_host_atom_angstrom": {"within 5 Å": 2.04, "beyond": 0.46}, "hirshfeld_spins": {"Si97": 0.46}, "hyperfine_couplings_MHz": [{"atom": "Si97", "isotope": "Si-29", "isotropic": -261.7, "principal_values": [-382.5, -201.5, -201.2]}, {"atom": "Si100", "isotope": "Si-29", "isotropic": -27.7, "principal_values": [-37.4, -23.0, -22.6]}, {"atom": "Si105", "isotope": "Si-29", "isotropic": -27.7, "principal_values": [-31.0, -26.4, -25.6]}, {"atom": "Si99", "isotope": "Si-29", "isotropic": -8.4, "principal_values": [-14.8, -5.8, -4.6]}], "localised_orbitals": [{"eV": -0.58, "spin": "up", "filling": 1.0, "share_on_the_near_atoms": 0.51, "largest_shares": {"Si97": 0.22, "Si99": 0.04, "Si100": 0.04, "Si104": 0.04}}, {"eV": 0.68, "spin": "down", "filling": 0.0, "share_on_the_near_atoms": 0.73, "largest_shares": {"Si97": 0.36, "Si114": 0.06}}], "included_correction_for_periodic_images_eV": 0.12, "near_atoms_angstrom": {"Si114": [0.95, 0.46, 0.53], "Si105": [-1.01, 1.85, 0.18], "O220": [1.22, -0.82, 1.58], "Si87": [1.52, 0.05, -1.73], "Si97": [-1.34, -1.94, -0.07], "Si116": [2.48, 1.96, 1.62], "Si95": [-2.57, 1.88, -1.68], "Si120": [2.46, -1.9, 1.84], "Si78": [0.06, 0.03, -3.62], "Si113": [-2.43, 1.88, 1.98], "Si119": [-2.65, -1.82, 1.81], "O222": [-1.61, -1.59, 3.09], "Si88": [2.79, -1.91, -1.84], "Si85": [-2.76, -1.92, -1.88], "Si99": [-0.06, -3.85, 0.11], "Si96": [2.84, 2.01, -1.84], "Si104": [0.03, 3.96, 0.12], "Si98": [4.04, -1.9, 0.1], "Si110": [1.19, -3.91, 2.07], "O231": [3.44, -1.47, 3.11], "O176": [-0.03, -1.15, 5.09], "Si150": [0.94, 0.04, 5.33], "N127": [0.32, 1.56, 5.6], "N123": [2.61, -0.11, 5.27]}}, "change of HSE06's formation energy in a cell of twice the area, eV": -0.04, "higher_forms_without_the_electronic_search": {"r²SCAN": [{"eV_higher": 0.39, "net_spin_moment_mu_B": 1}, {"eV_higher": 0.45, "net_spin_moment_mu_B": 1}]}}, {"charge": "0", "formation_energy_eV": {"HSE06": 3.02, "HISS": 3.34, "r²SCAN": 3.1}, "in_HSE06": {"net_spin_moment_mu_B": 0, "atoms": [{"atom": "Si114", "bonds_angstrom": {"O220": 1.717, "Si87": 2.35, "Si105": 2.418, "Si116": 2.545, "Si97": 2.589}, "iao_charge": 0.46, "iao_charge_in_the_clean_stack": 0.48}, {"atom": "Si87", "bonds_angstrom": {"Si96": 2.346, "Si88": 2.348, "Si114": 2.35, "Si78": 2.377}, "bond_angles_degrees": [101.9, 105.9, 106.0, 108.9, 112.2, 122.0], "iao_charge": -0.03, "iao_charge_in_the_clean_stack": 0.0}, {"atom": "Si105", "bonds_angstrom": {"Si113": 2.311, "Si104": 2.341, "Si95": 2.406, "Si114": 2.418}, "bond_angles_degrees": [100.7, 106.3, 106.5, 107.9, 109.6, 124.5], "iao_charge": -0.06, "iao_charge_in_the_clean_stack": -0.03}, {"atom": "Si97", "bonds_angstrom": {"Si119": 2.298, "Si99": 2.335, "Si85": 2.355, "Si114": 2.589}, "bond_angles_degrees": [97.7, 100.3, 104.6, 110.0, 110.4, 129.7], "iao_charge": -0.16, "iao_charge_in_the_clean_stack": -0.05}, {"atom": "Si120", "bonds_angstrom": {"O220": 1.644, "O231": 1.67, "Si98": 2.353, "Si110": 2.392}, "bond_angles_degrees": [98.8, 99.7, 111.7, 112.9, 116.0, 118.4], "iao_charge": 0.99, "iao_charge_in_the_clean_stack": 0.48}, {"atom": "Si150", "bonds_angstrom": {"O176": 1.559, "N127": 1.668, "N123": 1.678}, "bond_angles_degrees": [117.6, 119.2, 123.2], "iao_charge": 1.65, "iao_charge_in_the_clean_stack": 1.64}, {"atom": "O220", "bonds_angstrom": {"Si120": 1.644, "Si114": 1.717}, "bond_angles_degrees": [139.8], "iao_charge": -0.92, "iao_charge_in_the_clean_stack": -0.91}], "distances_across_the_defect_angstrom": {"Si114–Si87": 2.35, "Si114–Si105": 2.42, "Si114–Si97": 2.59, "Si87–Si97": 3.57, "Si105–Si97": 3.57, "Si87–Si105": 3.61}, "new_bonds_angstrom": {"Si87–Si114": 2.35, "Si97–Si114": 2.59, "Si105–Si114": 2.42, "Si120–O220": 1.64}, "broken_bonds_angstrom": {"Si114–Si120": 3.16, "Si150–O220": 3.77}, "largest_move_of_a_host_atom_angstrom": {"within 5 Å": 2.04, "beyond": 0.58}, "localised_orbitals": [{"eV": 0.11, "spin": "both", "filling": 1.0, "share_on_the_near_atoms": 0.53, "largest_shares": {"Si116": 0.11, "Si97": 0.09, "Si105": 0.07, "Si114": 0.07}}], "included_correction_for_periodic_images_eV": -0.11, "near_atoms_angstrom": {"Si114": [0.65, 0.18, 0.46], "Si97": [-1.1, -1.67, 0.0], "Si105": [-1.02, 1.9, 0.12], "O220": [1.28, -0.88, 1.65], "Si87": [1.49, 0.08, -1.73], "Si116": [2.29, 1.79, 1.57], "Si119": [-2.59, -1.82, 1.75], "Si78": [0.05, 0.04, -3.62], "Si113": [-2.44, 1.89, 1.95], "Si95": [-2.6, 1.92, -1.68], "Si120": [2.51, -1.96, 1.85], "Si85": [-2.65, -1.86, -1.76], "Si99": [-0.09, -3.77, 0.13], "Si88": [2.77, -1.88, -1.84], "O222": [-1.62, -1.6, 3.09], "Si96": [2.82, 2.01, -1.83], "Si104": [0.02, 4.0, 0.11], "Si98": [4.06, -1.91, 0.09], "Si110": [1.21, -3.96, 2.05], "O231": [3.51, -1.53, 3.12], "O176": [-0.03, -1.19, 5.1], "Si150": [0.94, 0.01, 5.3], "N127": [0.32, 1.53, 5.58], "N123": [2.61, -0.15, 5.26]}}, "change of HSE06's formation energy in a cell of twice the area, eV": 0.03, "higher_forms_without_the_electronic_search": {"r²SCAN": [{"eV_higher": 0.27, "net_spin_moment_mu_B": 0}, {"eV_higher": 0.34, "net_spin_moment_mu_B": 0}, {"eV_higher": 1.17, "net_spin_moment_mu_B": 0, "new_bonds_angstrom": {"Si95–Si113": 2.36, "Si105–Si114": 2.43, "Si105–N126": 1.83}, "broken_bonds_angstrom": {"Si95–Si105": 4.04, "Si113–N126": 3.19}}]}}, {"charge": "−1", "formation_energy_eV": {"HSE06": 4.33, "HISS": 5.04, "r²SCAN": 3.97}, "in_HSE06": {"net_spin_moment_mu_B": 1, "atoms": [{"atom": "Si114", "bonds_angstrom": {"O220": 1.672, "Si116": 2.358, "Si120": 2.502, "Si105": 2.603}, "bond_angles_degrees": [91.8, 92.2, 98.8, 101.5, 109.5, 149.7], "iao_charge": 0.45, "iao_charge_in_the_clean_stack": 0.48}, {"atom": "Si87", "bonds_angstrom": {"Si88": 2.354, "Si78": 2.355, "Si96": 2.434}, "bond_angles_degrees": [102.7, 103.4, 104.0], "iao_charge": -0.14, "iao_charge_in_the_clean_stack": 0.0}, {"atom": "Si105", "bonds_angstrom": {"Si113": 2.314, "Si104": 2.367, "Si95": 2.517, "Si114": 2.603}, "bond_angles_degrees": [94.4, 98.8, 101.5, 102.6, 105.3, 147.2], "iao_charge": -0.04, "iao_charge_in_the_clean_stack": -0.03}, {"atom": "Si97", "bonds_angstrom": {"Si85": 2.332, "Si99": 2.337, "Si119": 2.355}, "bond_angles_degrees": [98.1, 99.1, 105.1], "iao_charge": -0.17, "iao_charge_in_the_clean_stack": -0.05}], "distances_across_the_defect_angstrom": {"Si114–Si105": 2.6, "Si87–Si97": 3.15, "Si114–Si87": 3.21, "Si87–Si105": 3.32, "Si114–Si97": 3.39, "Si105–Si97": 3.46}, "new_bonds_angstrom": {"Si105–Si114": 2.6}, "largest_move_of_a_host_atom_angstrom": {"within 5 Å": 0.57, "beyond": 0.33}, "hirshfeld_spins": {"Si97": 0.22, "Si87": 0.21, "Si96": 0.07, "Si119": 0.06}, "hyperfine_couplings_MHz": [{"atom": "Si97", "isotope": "Si-29", "isotropic": -388.0, "principal_values": [-435.3, -365.8, -362.9]}, {"atom": "Si87", "isotope": "Si-29", "isotropic": -357.7, "principal_values": [-401.9, -338.8, -332.3]}, {"atom": "Si96", "isotope": "Si-29", "isotropic": -86.4, "principal_values": [-102.1, -79.8, -77.4]}, {"atom": "Si76", "isotope": "Si-29", "isotropic": -41.3, "principal_values": [-49.7, -37.6, -36.6]}], "localised_orbitals": [{"eV": 0.17, "spin": "up", "filling": 1.0, "share_on_the_near_atoms": 0.55, "largest_shares": {"Si114": 0.09, "Si97": 0.08, "Si116": 0.07, "Si87": 0.06}}, {"eV": 0.31, "spin": "down", "filling": 1.0, "share_on_the_near_atoms": 0.61, "largest_shares": {"Si97": 0.1, "Si87": 0.1, "Si114": 0.09, "Si116": 0.06}}, {"eV": 0.61, "spin": "up", "filling": 1.0, "share_on_the_near_atoms": 0.69, "largest_shares": {"Si97": 0.19, "Si87": 0.18, "Si96": 0.07, "Si119": 0.05}}, {"eV": 1.39, "spin": "down", "filling": 0.0, "share_on_the_near_atoms": 0.66, "largest_shares": {"Si97": 0.17, "Si87": 0.17, "Si96": 0.07, "Si119": 0.05}}], "included_correction_for_periodic_images_eV": 0.03, "near_atoms_angstrom": {"Si114": [1.03, 0.33, 1.56], "Si105": [-0.8, 1.7, 0.31], "Si97": [-1.05, -1.72, -0.16], "Si87": [1.22, -0.1, -1.61], "O220": [0.71, 0.34, 3.2], "Si95": [-2.45, 1.78, -1.59], "Si120": [2.43, -1.74, 1.75], "Si119": [-2.48, -1.73, 1.72], "Si113": [-2.41, 1.93, 1.96], "Si78": [0.06, -0.04, -3.66], "Si96": [2.69, 1.83, -1.77], "Si116": [2.65, 2.02, 1.79], "Si85": [-2.69, -1.97, -1.8], "O222": [-1.54, -1.56, 3.09], "Si88": [2.7, -1.92, -1.85], "Si99": [-0.11, -3.84, 0.09], "Si104": [0.07, 3.89, 0.12]}}, "change of HSE06's formation energy in a cell of twice the area, eV": 0.03, "higher_forms_without_the_electronic_search": {"r²SCAN": [{"eV_higher": 0.06, "net_spin_moment_mu_B": 1, "new_bonds_angstrom": {"Si87–Si114": 2.36, "Si97–Si114": 2.62, "Si105–Si114": 2.43, "Si120–O220": 1.64}, "broken_bonds_angstrom": {"Si114–Si120": 3.18, "Si150–O220": 3.42}}, {"eV_higher": 0.24, "net_spin_moment_mu_B": 1, "new_bonds_angstrom": {"Si87–Si97": 2.58, "Si87–Si105": 2.58, "Si87–Si114": 2.59}, "broken_bonds_angstrom": {"Si78–Si87": 2.66, "Si87–Si88": 2.72, "Si87–Si96": 2.71}}, {"eV_higher": 0.6, "net_spin_moment_mu_B": 1, "new_bonds_angstrom": {"Si114–Si150": 2.51, "Si120–O220": 1.64}, "broken_bonds_angstrom": {"Si114–Si120": 3.1, "Si150–O220": 3.22}}, {"eV_higher": 1.04, "net_spin_moment_mu_B": 1, "new_bonds_angstrom": {"Si95–Si113": 2.36, "Si105–Si114": 2.41, "Si105–N126": 1.85}, "broken_bonds_angstrom": {"Si95–Si105": 4.02, "Si113–N126": 3.17}}]}}, {"charge": "−2", "formation_energy_eV": {"HSE06": 5.48, "HISS": 6.52, "r²SCAN": 4.9}, "in_HSE06": {"net_spin_moment_mu_B": 0, "atoms": [{"atom": "Si114", "bonds_angstrom": {"O220": 1.707, "Si116": 2.373, "Si120": 2.489, "Si105": 2.531}, "bond_angles_degrees": [89.5, 90.0, 98.2, 100.5, 109.7, 152.8], "iao_charge": 0.44, "iao_charge_in_the_clean_stack": 0.48}, {"atom": "Si87", "bonds_angstrom": {"Si88": 2.368, "Si96": 2.373, "Si78": 2.376}, "bond_angles_degrees": [98.7, 102.4, 104.3], "iao_charge": -0.23, "iao_charge_in_the_clean_stack": 0.0}, {"atom": "Si105", "bonds_angstrom": {"Si113": 2.329, "Si104": 2.377, "Si95": 2.512, "Si114": 2.531}, "bond_angles_degrees": [93.1, 97.5, 101.9, 102.4, 107.0, 147.3], "iao_charge": -0.01, "iao_charge_in_the_clean_stack": -0.03}, {"atom": "Si97", "bonds_angstrom": {"Si119": 2.321, "Si85": 2.33, "Si99": 2.335}, "bond_angles_degrees": [98.3, 99.3, 101.7], "iao_charge": -0.3, "iao_charge_in_the_clean_stack": -0.05}], "distances_across_the_defect_angstrom": {"Si114–Si105": 2.53, "Si114–Si87": 3.01, "Si87–Si105": 3.18, "Si114–Si97": 3.25, "Si87–Si97": 3.35, "Si105–Si97": 3.36}, "new_bonds_angstrom": {"Si105–Si114": 2.53}, "largest_move_of_a_host_atom_angstrom": {"within 5 Å": 0.62, "beyond": 0.24}, "localised_orbitals": [{"eV": 0.76, "spin": "both", "filling": 1.0, "share_on_the_near_atoms": 0.65, "largest_shares": {"Si87": 0.18, "Si114": 0.09, "Si105": 0.06, "Si113": 0.05}}, {"eV": 0.98, "spin": "both", "filling": 1.0, "share_on_the_near_atoms": 0.7, "largest_shares": {"Si97": 0.25, "Si87": 0.1, "Si119": 0.05, "Si114": 0.04}}], "included_correction_for_periodic_images_eV": 0.11, "near_atoms_angstrom": {"Si114": [0.99, 0.27, 1.46], "Si105": [-0.78, 1.64, 0.28], "Si87": [1.3, 0.06, -1.52], "Si97": [-1.13, -1.69, -0.02], "O220": [0.7, 0.29, 3.15], "Si95": [-2.45, 1.77, -1.59], "Si120": [2.41, -1.75, 1.72], "Si78": [0.11, -0.01, -3.58], "Si113": [-2.42, 1.87, 1.92], "Si119": [-2.6, -1.84, 1.77], "Si116": [2.61, 1.98, 1.74], "Si88": [2.68, -1.84, -1.85], "Si85": [-2.68, -1.97, -1.74], "Si99": [-0.17, -3.81, 0.1], "Si96": [2.76, 1.9, -1.83], "O222": [-1.61, -1.62, 3.11], "Si104": [0.06, 3.86, 0.11]}}, "change of HSE06's formation energy in a cell of twice the area, eV": 0.06, "higher_forms_without_the_electronic_search": {"HSE06": [{"eV_higher": 0.04, "net_spin_moment_mu_B": 0, "new_bonds_angstrom": {"Si87–Si97": 2.57, "Si87–Si105": 2.56, "Si87–Si114": 2.52}, "broken_bonds_angstrom": {"Si78–Si87": 2.67, "Si87–Si96": 2.68}}], "r²SCAN": [{"eV_higher": 0.03, "net_spin_moment_mu_B": 0, "new_bonds_angstrom": {"Si87–Si97": 2.58, "Si87–Si105": 2.56, "Si87–Si114": 2.53}, "broken_bonds_angstrom": {"Si78–Si87": 2.7, "Si87–Si88": 2.65, "Si87–Si96": 2.68}}, {"eV_higher": 0.68, "net_spin_moment_mu_B": 0, "new_bonds_angstrom": {"Si105–Si114": 2.58, "Si114–Si150": 2.48, "Si120–O220": 1.63}, "broken_bonds_angstrom": {"Si114–Si120": 3.1, "Si150–O220": 3.18}}, {"eV_higher": 1.16, "net_spin_moment_mu_B": 0, "new_bonds_angstrom": {"Si95–Si113": 2.36, "Si105–Si114": 2.39, "Si105–N126": 1.86}, "broken_bonds_angstrom": {"Si95–Si105": 4.01, "Si113–N126": 3.15}}]}}], "charges_tried_and_not_held": {"r²SCAN": {"+4": "a hole lay in the stack's own filled states, wholly or in part", "+3": "a hole lay in the stack's own filled states, wholly or in part", "−3": "an electron lay in the stack's own empty states, wholly or in part", "−4": "an electron lay in the stack's own empty states, wholly or in part"}}, "agreement_of_the_functionals": {"formation_energies_of_one_sign": "5 of 5"}, "run_times": ["r²SCAN relaxation in our DFT code (235 atoms): 43 s on 16 vCPUs (AMD EPYC).", "search of the defect's forms with the learned potential PET-MAD, 2 runs (234 atoms): 301 to 332 s each on 16 vCPUs (AMD EPYC, Intel Xeon).", "r²SCAN single point with a search for lower states in our DFT code (235 atoms): 89 s on 16 vCPUs (AMD EPYC).", "r²SCAN rough single points on the proposed forms in our DFT code, 8 runs (234 atoms): 48 to 162 s each on 16 vCPUs (AMD EPYC 9755, Intel Xeon 6975P-C, Intel Xeon Platinum 8488C).", "r²SCAN relaxation in our DFT code, 66 runs (234 to 235 atoms): 11 to 27 s each on one H100.", "relaxations with a learned potential, and not DFT, 10 runs (234 atoms): 5 to 20 s each on one shared H100.", "r²SCAN single point with a search for lower states in our DFT code, 9 runs (234 atoms): 11 to 27 s each on one H100.", "HSE06 relaxation in our DFT code (235 atoms): 224 s on 16 vCPUs (AMD EPYC).", "HSE06 single point with a search for lower states in our DFT code (235 atoms): 28 s on one H200.", "HSE06 relaxation in our DFT code, 12 runs (234 to 469 atoms): 13 to 64 s each on one H100.", "HSE06 single point with a search for lower states in our DFT code, 11 runs (234 atoms): 29 to 43 s each on one H100.", "HISS single point with a search for lower states in our DFT code, 6 runs (234 to 235 atoms): 44 to 48 s each on one H100.", "TASK single point with a search for lower states in our DFT code, 5 runs (234 atoms): 11 to 17 s each on one H100.", "TASK single point with a search for lower states in our DFT code (235 atoms): 95 s on 16 vCPUs (AMD EPYC).", "HSE06 relaxation in our DFT code (470 atoms): 34 s on one H200."]}